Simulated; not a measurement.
{"material": "amorphous SiO₂/largely crystalline HfO₂ with an oxide layer of 50% Ag and 50% Tl", "family": "dipole layers between amorphous silica and largely crystalline hafnia", "design": {"dopant": "Ag", "codopant": "Tl", "share": 50}, "added_cations_1e14_per_cm2": {"Ag": 3.63, "Tl": 3.63}, "method": "Learned potentials made this structure. NEP89 quenched the two films, and PET-MAD relaxed them, and then, with every mass set to 25 u, melted the middle of the stack at 5000 K, held it at 3200 K for 4.5 ps, cooled it to 1400 K in 9 ps and then to 100 K, and relaxed it. r²SCAN at 500 eV (PAW, Γ point, dipole correction) then relaxed it for up to 12 steps, towards 0.12 eV/Å. Atoms tagged 0 stayed where the potentials put them, and those tagged 2 moved as one body. The undoped stacks' and crystalline oxides' values were calculated beforehand in the DFT code, with the same PAW files. A threshold shift is the vacuum step of a blank, which is the same stack with a layer of HfO₂, less this stack's.", "check_against_measurements": "This method missed its check: for six elements, differences between mean shifts were 0.32 V off, where 0.25 was allowed and predicting no change gives 0.44. That supports a large change's direction, and not its size. The other quantities are unchecked. No measured shift was compared for Ag. No measured shift was compared for Tl.", "limits": "There is no silicon channel, gate metal or fixed charge, and the layer was put at the interface by hand. The potentials have no explicit long-range electrostatics. PET-MAD's energies favour large dipoles more than r²SCAN's do, so it probably exaggerates differences between layers. The slab's free faces can set its gap. The melt's height is fixed by an assumed volume for each oxide, which the added thickness mostly repeats.", "note": "This is one small glass. Its step scatters from glass to glass by 0.6 to 1.2 V, depending on the layer, so only the mean of many is a prediction. A state's shares are as the DFT code divides it among the atoms, and another division would give other shares.", "zero_of_the_shifts": "The blank only adds HfO₂ to HfO₂, which should shift nothing, yet its vacuum step lies 0.26 ± 0.05 V from that of the stack with no layer, for an unknown cause. So the zero of these shifts is unsure by about that much, and those from the blank were mostly more negative than the measured ones.", "threshold_shift_of_all_cells_V": {"mean": -0.949, "standard_error": 0.081, "cells": 123, "mean_from_the_stack_with_no_layer": -0.672}, "r2SCAN": {"vacuum_step_hafnia_less_silica_eV": 0.491, "slab_gap_eV": 2.253, "highest_filled_state_shares": {"Si": 0.01, "O": 0.51, "Hf": 0.02, "Tl": 0.08, "Ag": 0.38}, "lowest_empty_state_shares": {"Si": 0.02, "O": 0.33, "Hf": 0.02, "Tl": 0.23, "Ag": 0.41}, "threshold_shift_V": -2.323, "largest_force_left_eV_per_angstrom": 0.085, "dopants": {"Ag": {"effective_coordination_number": 2.91, "oxygen_bond_angstrom": 2.246, "share_of_its_oxygens_on_Si": 0.4, "share_of_its_oxygens_on_Hf": 0.7}, "Tl": {"effective_coordination_number": 3.42, "oxygen_bond_angstrom": 2.618, "share_of_its_oxygens_on_Si": 0.64, "share_of_its_oxygens_on_Hf": 0.36}}, "Si_O_Si_bridges": 45, "oxygens_on_one_Si": 6, "O_O_bonds": 0}, "structure_from_the_learned_potentials": {"cell_angstrom": [10.5, 10.5, 29.0], "elements": "Si O O O O Si O Si O O O O O O O O Si O O O O Si Si O Si Si Si Si O O O O O O O O O Si O O O Si Si O O O Si O Si Si Si Si O O Si O O O O O O O Si Si O O Si Si O Si O O Hf O O O Hf O O Hf O Hf Hf Hf O O O Hf Hf Hf O O O O O O O O O O O Hf O Hf Hf O O O Hf Hf O Hf O Hf O O O O O Hf Hf O O O O O Hf O O O O Hf Hf O Hf O O O O O O O Hf Hf O Tl Ag O Ag Ag Tl O Tl Tl O Ag", "tags": "111110011001101000000000011101110111111111001001100110110110101100000001212111111121211212121212122122221121111111212222212221112212211122221222111111111111", "positions_angstrom": [[1.39, 9.567, 11.544], [5.956, 3.434, 11.049], [3.656, 6.773, 15.731], [1.669, 7.952, 11.433], [4.075, 0.218, 10.365], [8.188, 0.898, 6.886], [1.486, 5.811, 5.237], [4.028, 0.408, 11.98], [9.931, 6.538, 11.273], [5.612, 6.841, 7.233], [10.018, 4.666, 8.496], [8.374, 3.404, 10.115], [9.596, 4.747, 13.201], [2.063, 1.444, 7.857], [8.692, 9.239, 10.507], [3.98, 1.221, 5.908], [5.26, 0.381, 6.479], [0.76, 6.857, 7.552], [5.217, 0.581, 8.079], [10.128, 4.132, 5.99], [8.543, 2.496, 7.212], [6.962, 6.324, 8.032], [1.515, 7.2, 6.146], [6.756, 0.891, 6.074], [4.861, 9.972, 9.188], [1.046, 6.459, 11.243], [9.587, 2.406, 10.57], [6.386, 9.865, 13.8], [9.312, 0.175, 5.911], [4.156, 2.003, 12.291], [7.569, 5.43, 11.687], [4.469, 4.567, 12.902], [3.102, 7.544, 6.36], [10.468, 9.794, 12.309], [5.243, 10.137, 12.671], [2.587, 10.266, 12.411], [6.234, 9.388, 9.804], [0.522, 4.06, 12.796], [1.411, 10.313, 10.094], [10.366, 1.738, 9.289], [6.571, 5.364, 9.313], [6.223, 2.151, 15.158], [1.259, 4.335, 5.95], [4.125, 8.691, 8.494], [1.562, 5.818, 9.818], [7.865, 5.227, 7.166], [2.407, 1.551, 6.226], [8.506, 7.143, 13.485], [8.887, 6.023, 12.444], [0.943, 5.465, 8.373], [9.067, 4.085, 7.245], [7.723, 9.17, 9.211], [7.833, 9.892, 13.019], [0.387, 9.993, 7.776], [8.93, 10.136, 11.848], [1.057, 3.138, 13.956], [1.448, 0.438, 5.53], [8.918, 1.219, 11.456], [6.386, 2.743, 13.61], [7.754, 7.709, 8.465], [0.236, 3.206, 11.398], [8.077, 10.421, 8.231], [7.147, 4.409, 10.516], [5.267, 3.25, 12.551], [0.643, 8.482, 5.593], [5.111, 9.277, 6.154], [0.287, 9.986, 6.153], [4.492, 8.036, 7.038], [2.027, 2.975, 5.493], [0.948, 0.635, 8.777], [1.867, 4.512, 7.453], [1.494, 5.343, 12.344], [8.508, 9.744, 22.225], [3.619, 7.905, 18.168], [4.627, 9.737, 23.711], [0.794, 9.718, 19.714], [10.211, 0.977, 19.617], [8.765, 2.647, 20.059], [8.875, 0.885, 18.061], [2.231, 6.218, 18.469], [6.052, 2.993, 19.368], [4.987, 8.007, 19.639], [0.673, 0.983, 23.322], [2.313, 9.831, 18.294], [7.393, 0.995, 21.942], [8.864, 6.232, 20.108], [8.838, 8.251, 18.01], [5.924, 0.99, 23.335], [4.878, 4.585, 19.693], [3.265, 6.228, 22.231], [3.551, 9.759, 20.001], [1.818, 9.73, 23.749], [5.955, 6.235, 19.484], [4.627, 6.232, 23.712], [6.042, 8.481, 17.696], [1.819, 6.228, 23.75], [1.117, 4.48, 18.034], [7.072, 6.244, 23.763], [1.822, 2.729, 23.748], [0.814, 2.748, 19.899], [4.677, 4.488, 21.747], [0.675, 7.981, 23.326], [4.673, 0.985, 21.75], [0.674, 4.481, 23.325], [4.542, 8.395, 16.295], [6.346, 0.874, 18.091], [4.63, 2.74, 23.704], [3.558, 2.762, 20.126], [10.066, 4.505, 19.574], [10.118, 7.962, 19.536], [1.102, 1.088, 17.972], [4.962, 1.012, 19.584], [4.793, 2.614, 15.735], [2.268, 2.77, 18.518], [9.92, 0.995, 21.738], [3.618, 4.507, 18.134], [9.924, 7.989, 21.742], [4.677, 7.98, 21.753], [9.877, 9.744, 23.696], [5.924, 4.49, 23.337], [8.51, 6.244, 22.231], [3.474, 6.251, 20.124], [7.395, 7.992, 21.945], [7.073, 2.742, 23.757], [7.07, 9.742, 23.754], [8.791, 9.761, 20.123], [7.668, 2.56, 18.183], [6.106, 9.696, 19.978], [2.146, 0.98, 21.934], [9.878, 6.239, 23.704], [1.131, 7.913, 17.929], [8.508, 2.745, 22.226], [3.263, 9.731, 22.232], [2.996, 9.598, 16.307], [7.532, 9.741, 18.495], [0.807, 6.235, 19.835], [9.922, 4.492, 21.741], [2.151, 7.979, 21.941], [7.395, 4.497, 21.946], [2.147, 4.48, 21.936], [3.558, 1.087, 18.192], [9.881, 2.74, 23.698], [5.926, 7.988, 23.34], [3.263, 2.732, 22.227], [5.902, 8.512, 14.58], [10.078, 1.68, 15.518], [4.543, 4.816, 15.86], [8.81, 4.22, 18.018], [5.208, 6.464, 13.613], [7.666, 6.198, 18.065], [3.296, 3.528, 10.074], [6.368, 0.514, 14.947], [1.245, 7.93, 15.304], [7.668, 6.403, 15.4], [7.406, 2.67, 16.123], [2.912, 2.768, 14.814]]}, "structure_after_r2SCAN": {"cell_angstrom": [10.5, 10.5, 29.0], "elements": "Si O O O O Si O Si O O O O O O O O Si O O O O Si Si O Si Si Si Si O O O O O O O O O Si O O O Si Si O O O Si O Si Si Si Si O O Si O O O O O O O Si Si O O Si Si O Si O O Hf O O O Hf O O Hf O Hf Hf Hf O O O Hf Hf Hf O O O O O O O O O O O Hf O Hf Hf O O O Hf Hf O Hf O Hf O O O O O Hf Hf O O O O O Hf O O O O Hf Hf O Hf O O O O O O O Hf Hf O Tl Ag O Ag Ag Tl O Tl Tl O Ag", "tags": "111110011001101000000000011101110111111111001001100110110110101100000001212111111121211212121212122122221121111111212222212221112212211122221222111111111111", "positions_angstrom": [[1.412, 9.57, 11.538], [5.994, 3.371, 10.962], [3.718, 6.833, 15.632], [1.681, 7.957, 11.415], [4.057, 0.194, 10.351], [8.188, 0.898, 6.886], [1.486, 5.811, 5.237], [4.056, 0.378, 11.965], [9.913, 6.561, 11.309], [5.612, 6.841, 7.233], [10.018, 4.666, 8.496], [8.404, 3.401, 10.066], [9.604, 4.692, 13.166], [2.063, 1.444, 7.857], [8.733, 9.236, 10.469], [3.98, 1.221, 5.908], [5.26, 0.381, 6.479], [0.76, 6.857, 7.552], [5.217, 0.581, 8.079], [10.128, 4.132, 5.99], [8.543, 2.496, 7.212], [6.962, 6.324, 8.032], [1.515, 7.2, 6.146], [6.756, 0.891, 6.074], [4.861, 9.972, 9.188], [1.02, 6.478, 11.252], [9.6, 2.404, 10.551], [6.442, 9.871, 13.734], [9.312, 0.175, 5.911], [4.197, 1.961, 12.274], [7.581, 5.388, 11.67], [4.385, 4.52, 12.645], [3.102, 7.544, 6.36], [10.494, 9.802, 12.288], [5.296, 10.109, 12.595], [2.613, 10.251, 12.407], [6.241, 9.388, 9.794], [0.538, 4.041, 12.782], [1.417, 10.314, 10.086], [10.365, 1.74, 9.26], [6.587, 5.366, 9.305], [6.312, 2.204, 15.063], [1.259, 4.335, 5.95], [4.125, 8.691, 8.494], [1.533, 5.861, 9.811], [7.865, 5.227, 7.166], [2.407, 1.551, 6.226], [8.475, 7.041, 13.56], [8.875, 5.989, 12.467], [0.943, 5.465, 8.373], [9.067, 4.085, 7.245], [7.73, 9.169, 9.21], [7.88, 9.85, 12.958], [0.387, 9.993, 7.776], [8.966, 10.135, 11.812], [1.14, 3.129, 13.908], [1.448, 0.438, 5.53], [8.925, 1.215, 11.42], [6.422, 2.849, 13.527], [7.754, 7.709, 8.465], [0.261, 3.188, 11.374], [8.077, 10.421, 8.231], [7.168, 4.385, 10.488], [5.284, 3.226, 12.452], [0.643, 8.482, 5.593], [5.111, 9.277, 6.154], [0.287, 9.986, 6.153], [4.492, 8.036, 7.038], [2.027, 2.975, 5.493], [0.948, 0.635, 8.777], [1.867, 4.512, 7.453], [1.494, 5.338, 12.314], [8.789, 9.85, 22.062], [3.817, 8.013, 18.053], [4.908, 9.843, 23.548], [1.048, 9.831, 19.551], [10.444, 1.085, 19.456], [9.027, 2.745, 19.876], [9.11, 0.991, 17.874], [2.467, 6.314, 18.327], [6.308, 3.106, 19.209], [5.248, 8.1, 19.486], [0.954, 1.088, 23.159], [2.558, 9.939, 18.17], [7.674, 1.101, 21.779], [9.122, 6.339, 19.936], [9.071, 8.368, 17.845], [6.206, 1.096, 23.172], [5.144, 4.698, 19.54], [3.546, 6.334, 22.068], [3.824, 9.863, 19.845], [2.1, 9.836, 23.586], [6.216, 6.336, 19.279], [4.909, 6.338, 23.55], [6.223, 8.608, 17.537], [2.101, 6.333, 23.587], [1.347, 4.584, 17.888], [7.354, 6.35, 23.6], [2.104, 2.835, 23.586], [1.07, 2.843, 19.744], [4.959, 4.594, 21.584], [0.957, 8.087, 23.163], [4.955, 1.091, 21.587], [0.956, 4.586, 23.162], [4.666, 8.453, 16.18], [6.576, 0.98, 17.947], [4.912, 2.846, 23.541], [3.827, 2.869, 19.959], [10.306, 4.615, 19.408], [10.356, 8.063, 19.378], [1.322, 1.197, 17.786], [5.204, 1.114, 19.438], [4.871, 2.621, 15.645], [2.509, 2.875, 18.375], [10.202, 1.1, 21.575], [3.855, 4.606, 17.985], [10.206, 8.095, 21.579], [4.959, 8.086, 21.59], [10.159, 9.85, 23.533], [6.205, 4.596, 23.174], [8.792, 6.35, 22.068], [3.74, 6.345, 19.961], [7.677, 8.098, 21.782], [7.354, 2.847, 23.594], [7.351, 9.847, 23.592], [9.05, 9.875, 19.947], [7.897, 2.671, 18.02], [6.372, 9.787, 19.836], [2.428, 1.086, 21.771], [10.16, 6.344, 23.541], [1.337, 7.999, 17.776], [8.79, 2.85, 22.064], [3.545, 9.837, 22.069], [3.156, 9.688, 16.159], [7.752, 9.842, 18.337], [1.065, 6.339, 19.694], [10.203, 4.598, 21.578], [2.432, 8.085, 21.778], [7.676, 4.603, 21.784], [2.428, 4.586, 21.773], [3.78, 1.179, 18.062], [10.162, 2.846, 23.535], [6.207, 8.093, 23.177], [3.544, 2.838, 22.064], [5.962, 8.536, 14.504], [10.434, 1.352, 15.532], [4.722, 4.86, 15.829], [9.024, 4.337, 17.853], [4.927, 6.436, 13.535], [7.981, 6.362, 17.813], [3.186, 3.685, 10.341], [6.46, 0.578, 14.816], [1.32, 7.99, 15.268], [7.373, 5.975, 15.219], [7.512, 2.765, 15.974], [3.0, 2.835, 14.755]]}, "run_times": ["melt and quench of 2 cells with the learned potential PET-MAD, 64 runs (156 atoms): 1,989 to 6,281 s each on 4 vCPUs (AMD EPYC, Intel Xeon).", "r²SCAN relaxation, 124 runs (156 atoms): 122 to 889 s each on 16 vCPUs (AMD EPYC, Intel Xeon).", "HSE06 single point, 4 runs (156 atoms): 450 to 810 s each on 16 vCPUs (AMD EPYC, Intel Xeon)."]}